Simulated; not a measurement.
{"formula": "YMg2Au4Zn", "space_group": "R-3m", "property": "relaxed structure and formation energy", "method": {"name": "r²SCAN", "program": "our DFT code", "known_error": "On alloys and other crystals with few anions or none in our tests, it missed measured formation enthalpies by 0.05 eV per atom and volumes by 1.5% on average. Its competing phases and elements may have used any of our builds. Put on one zero, their energies agreed within 0.13 meV per atom in nine of ten, but about one magnetic run in fifty ended in another state."}, "notes": ["A learned potential took the relaxation's first steps, and DFT finished it. No distortion of lower symmetry was looked for, except any that an order of spins or orbitals brings, so the crystal may be unstable against one.", "The values with spin–orbit coupling rest on a further run, with no atom moved. All the others leave it out. In our tests on six compounds, our DFT code and VASP differed by 0.01 eV per atom on average in the coupling's effect on the formation energy.", "The hull is built from a list of measured and predicted phases of these elements, in the same method. Most of those were relaxed by a learned potential and then loosely by DFT, which in a few left the potential's cell as it was.", "In our tests the cohesive energies of 22 transition metals missed by 0.4 eV per atom on average, and a compound carries its elements' errors in proportion.", "The states at the Fermi level are averaged over about 0.1 eV.", "A label such as Au1 counts that element's sites, in the structure's order.", "The formation energy is relative to hcp Y (ferromagnetic in r²SCAN, unlike the real metal; the moments lower that metal by about 40 meV per Y atom), hcp Mg, fcc Au and hcp Zn.", "Our list of phases has no other structure of this formula, so none was compared."], "structure": {"cell": {"a": 4.547, "c": 25.28}, "sites": [["Y", "3a", 0, 0, 0], ["Mg", "6c", 0, 0, 0.2402], ["Au", "6c", 0, 0, 0.128], ["Au", "6c", 0, 0, 0.3941], ["Zn", "3b", 0, 0, 0.5]], "relaxed_in": "r²SCAN", "before_relaxation": {"source": "a calculated one from the Alexandria database", "space_group": "R-3m", "cell": {"a": 4.634, "c": 24.954}, "sites": [["Y", "3a", 0, 0, 0], ["Mg", "6c", 0, 0, 0.242], ["Au", "6c", 0, 0, 0.127], ["Au", "6c", 0, 0, 0.3917], ["Zn", "3b", 0, 0, 0.5]]}}, "values": {"formation_energy_eV_per_atom": -0.604, "energy_above_hull_meV_per_atom": 65, "cohesive_energy_eV_per_atom": 3.44, "band_gap_eV": 0.0, "states_at_fermi_level_per_eV_per_atom": 0.41, "unenhanced_sommerfeld_coefficient_mJ_per_K2_per_mol_of_atoms": 0.96, "density_g_per_cm3": 10.9, "volume_Å3_per_atom": 18.86, "magnetic_order": "none", "formation_energy_with_spin_orbit_eV_per_atom": -0.616, "band_gap_with_spin_orbit_eV": 0.0, "states_at_fermi_level_with_spin_orbit_per_eV_per_atom": 0.42, "dimensions_of_bonding": 3, "is_polar": false, "nearest_neighbours_Å": {"Au–Zn": 2.68, "Mg–Au": 2.75, "Y–Au": 3.04}, "neighbours": {"Y": "8 Au (6 at 3.04 and 2 at 3.24 Å) and 6 Mg at 3.53 Å", "Mg": "7 Au (3 at 2.75, 3 at 2.77 and 1 at 2.84 Å), 3 Zn at 3.22 Å and 3 Y at 3.53 Å", "Au1": "4 Mg (3 at 2.77 and 1 at 2.84 Å), 3 Zn at 2.80 Å, 6 Au (3 at 3.13 and 3 at 3.27 Å) and 1 Y at 3.24 Å", "Au2": "1 Zn at 2.68 Å, 3 Mg at 2.75 Å, 3 Y at 3.04 Å and 3 Au at 3.13 Å", "Zn": "8 Au (2 at 2.68 and 6 at 2.80 Å) and 6 Mg at 3.22 Å"}, "lowest_mixture_of_other_formulas": [{"formula": "MgAu", "space_group": "Pm-3m", "share_of_atoms": 0.5, "formation_energy_eV_per_atom": -0.61, "structure_is_from": "the Materials Project"}, {"formula": "YAu2", "space_group": "I4/mmm", "share_of_atoms": 0.25, "formation_energy_eV_per_atom": -0.919, "structure_is_from": "the Materials Project"}, {"formula": "YAu2Zn3", "space_group": "P6/mmm", "share_of_atoms": 0.25, "formation_energy_eV_per_atom": -0.538, "structure_is_from": "OQMD"}], "energy_above_that_mixture_meV_per_atom": 65}, "notes_on_the_results": {"notes": ["No lower state came from starting with parallel spins."]}, "run_times": {"relaxation_and_ground_state": ["The learned potential PET-MAD, first guess at the structure, which DFT may not use (8 atoms): 12 s on 4 vCPUs (AMD EPYC).", "Our DFT code, r²SCAN single point, 5 runs (8 atoms): from 9 s (64 k-points, spin-polarised) to 34 s (722 k-points) on 4 vCPUs (Intel Xeon), summing to 1.8 min.", "Our DFT code, r²SCAN relaxation (8 atoms, 256 k-points, 8 steps): 35 s on 4 vCPUs (Intel Xeon).", "Our DFT code, r²SCAN relaxation (8 atoms, 722 k-points, 5 steps): 12 s on 16 vCPUs (AMD EPYC).", "Our DFT code, r²SCAN single point with band energies (8 atoms, 338 k-points, bands at 156 k-points): 12 s on 16 vCPUs (Intel Xeon).", "Our DFT code, r²SCAN single point with density of states (8 atoms, 196 k-points, 1,568-point k-mesh for the density of states): 5 s on 16 vCPUs (AMD EPYC).", "Our DFT code, r²SCAN+SOC single point with density of states (8 atoms, 196 k-points, 1,568-point k-mesh for the density of states): 13 s on 16 vCPUs (AMD EPYC).", "Together these used 21 vCPU-minutes."]}}